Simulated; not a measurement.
{"formula": "SrGa4Sn4", "space_group": "P4_2/nmc", "property": "plasma frequency and Fermi velocity", "method": {"name": "r²SCAN", "program": "The DFT code and BoltzTraP2 26.3.1", "known_error": "In our tests on 28 metals, its plasma frequencies missed the measured ones by 13% in the median and were mostly too high, most of all in the magnets Fe and FeSn, at 1.7 and 2.6 times the measured."}, "notes": ["BoltzTraP2 interpolated the bands from 5819 irreducible k-points. The sums over the Fermi surface are at 300 K, without spin–orbit coupling. The plasma frequency is Drude's, unscreened. All electrons are taken to have one mean free path λ, which isn't calculated. Correlations that make electrons heavier are left out.", "The remaining notes are on the crystal's structure and ground state.", "r²SCAN puts grey tin, the reference for Sn, about 0.1 eV per atom too far below white tin, the metal (against the real difference in Mehl et al., arXiv:2010.07168). So a metal's formation energy can be about 0.1 eV too high for each Sn atom, as our fit to measured intermetallics also finds, with a wide scatter. That changes its energy above the hull only where elemental Sn is a competing phase."], "values": {"plasma_frequency_eV": 3.86, "rms_fermi_velocity_1e5_m_per_s": 6.34, "resistivity_times_mean_free_path_1e-16_ohm_m2": 23.2, "lowest_plasma_frequency_eV": 3.79, "highest_plasma_frequency_eV": 4.01, "resistivity_times_mean_free_path_along_best_axis_1e-16_ohm_m2": 22.2, "resistivity_times_mean_free_path_along_worst_axis_1e-16_ohm_m2": 23.8}, "structure": {"origin_choice": 2, "cell": {"a": 6.206, "c": 11.614}, "sites": [["Sr", "2a", 0.75, 0.25, 0.75], ["Ga", "8g", 0.25, 0.0398, 0.7015], ["Sn", "8g", 0.25, -0.0045, 0.9524]], "relaxed_in": "r²SCAN", "starting_structure": "a calculated one from the Alexandria database"}, "ground_state": {"method": "r²SCAN", "program": "dft", "energy_above_hull_meV_per_atom": 166, "magnetic_order": "none"}, "notes_on_the_results": {"notes": ["The plasma frequency is 3.79 eV in the ab plane and 4.01 along c, with a root mean square of 3.86. On their own k-mesh, these sums have 0.35 states per eV and atom at the Fermi level.", "The resistivity times λ is 23.8 × 10⁻¹⁶ Ω m² in the ab plane and 22.2 along c, with a harmonic mean of 23.2."]}, "run_times": {"this_property": ["r²SCAN single point with band energies, 17 runs (18 atoms, 100 k-points): from 7 s (bands at 30 k-points) to 6.6 min (bands at 1,078 k-points) on 16 vCPUs, summing to 38 min.", "BoltzTraP2, band interpolation and Boltzmann transport, 6 runs (18 atoms): from 3 s (7 bands, 30 irreducible k-points) to 44 s (10 bands, 2,156 irreducible k-points) on 4 vCPUs (AMD EPYC), summing to 75 s.", "BoltzTraP2, band interpolation and Boltzmann transport (18 atoms, 10 bands, 5,819 irreducible k-points): 3.2 min on 32 vCPUs (AMD EPYC).", "Together these used 12 vCPU-hours."]}}